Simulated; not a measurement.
{"formula": "Rb2CeCuCl8", "space_group": "P-1", "property": "band gap", "method": {"name": "HSE06, without phonons or spin–orbit coupling", "program": "dft", "known_error": "In our tests on 44 magnetic insulators of 3d metals, HSE06 missed the measured gap, mostly an edge of absorption, by 0.7 eV on average, and was usually too wide."}, "notes": ["Whether the gap is direct is judged in the zone of the magnetic cell, which is twice as large as the crystal's primitive cell and folds its bands.", "Excitations within a partly filled d shell can absorb light far below this gap.", "The remaining notes are on the crystal's structure and ground state.", "r²SCAN binds monovalent Cu in halides too weakly against divalent Cu and the metal, by 0.3 to 0.5 eV for each Cu atom in our tests against measurement. So it makes the real CuCl, CuBr and CuI unstable, and halides with less Cu too stable.", "r²SCAN+rVV10 can choose the wrong magnetic order, or give one to a crystal that really has none."], "structure": {"cell": {"a": 6.741, "b": 7.431, "c": 8.057, "alpha": 75.61, "beta": 72.07, "gamma": 73.43}, "sites": [["Rb", "2i", 0.3922, 0.3613, 0.3245], ["Ce", "1a", 0, 0, 0], ["Cu", "1b", 0, 0, 0.5], ["Cl", "2i", 0.1408, 0.6909, 0.5541], ["Cl", "2i", 0.2344, 0.0263, 0.2069], ["Cl", "2i", 0.1853, 0.6413, 0.015], ["Cl", "2i", 0.2794, 0.0767, 0.6999]], "relaxed_in": "r²SCAN+rVV10", "starting_structure": "a calculated one from the Alexandria database"}, "values": {"band_gap_eV": 2.53, "gap_type": "direct", "least_direct_gap_eV": 2.53, "sizes_of_the_largest_moments_within_atomic_spheres_μB": {"Cu": 0.66}}, "ground_state": {"method": "r²SCAN+rVV10", "program": "dft", "energy_above_hull_meV_per_atom": 61, "band_gap_eV": 1.05, "magnetic_order": "antiferromagnetic"}, "run_times": {"this_property": ["HSE06 single point with band energies (24 atoms, 12 k-points, bands at 6 k-points, spin-polarised): 21 min on 32 vCPUs (Intel Xeon)."]}}